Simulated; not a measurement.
{"formula": "Fr2MoF5", "space_group": "P4/mmm", "property": "magnetic ground state among collinear orders", "method": {"name": "r²SCAN+U (U = 2.7 eV on Mo)", "program": "dft", "known_error": "On oxides and halides with a U in our tests, it told rightly whether a magnet has a net moment or is an antiferromagnet in 158 of 184, missed measured ordered moments by 0.3 μB on average, and gave an order to 10 of 11 that really have none."}, "notes": ["The moments are spins alone, and a site's is that within a sphere whose radius is about 0.4 of its atom's shortest bond. That holds only a third to three quarters of a 4d or 5d ion's spin.", "A label such as F2 counts that element's sites, in the structure's order.", "The values with spin–orbit coupling rest on a further run, with no atom moved and the spins started along c. All the others leave it out.", "Nearly all the compounds of Fr from which the hull is built are copies of like elements' compounds, so a missing competing phase is likelier than usual.", "The gap in r²SCAN+U may be too narrow, but a U on Mo or W can also open a gap in a crystal that is really a metal."], "caution": "Some of these results are doubtful; see the notes after them.", "values": {"magnetic_order": "antiferromagnetic", "kind_of_order_is_decided_in_this_method": true, "net_moment_μB_per_formula_unit": 0.0, "site_moments_μB": {"Mo": [1.72, -1.72], "F2": [0.04, -0.04]}, "with_spin_orbit": {"sizes_of_spin_moments_μB": {"Mo": 1.72}}, "without_it_on_the_same_k_points": {"sizes_of_spin_moments_μB": {"Mo": 1.72}}, "list_of_orders": [{"order": "the ground state's order (spins opposed in all of the Mo–Mo pairs at 4.21 Å and all at 6.82 Å)", "energy_meV_per_magnetic_atom": -21}, {"order": "spins opposed in all of the Mo–Mo pairs at 4.21 Å and half at 6.82 Å", "energy_meV_per_magnetic_atom": -21}, {"order": "spins opposed in all of the Mo–Mo pairs at 4.21 Å and none at 6.82 Å", "energy_meV_per_magnetic_atom": -21}, {"order": "spins opposed in none of the Mo–Mo pairs at 4.21 Å and all at 6.82 Å", "energy_meV_per_magnetic_atom": -0.2}, {"order": "parallel spins", "energy_meV_per_magnetic_atom": 0}]}, "structure": {"cell": {"a": 6.821, "c": 4.194}, "sites": [["Fr", "2e", 0, 0.5, 0.5], ["Mo", "1a", 0, 0, 0], ["F", "1b", 0, 0, 0.5], ["F", "4j", 0.2126, 0.2126, 0]], "relaxed_in": "r²SCAN+U (U = 2.7 eV on Mo)", "starting_structure": "a guess, made by putting other elements into another crystal's structure, with its cell estimated from like compounds, by learned potentials and a fit to DFT's volumes"}, "ground_state": {"method": "r²SCAN+U", "program": "dft", "energy_above_hull_meV_per_atom": 0}, "notes_on_the_results": {"notes": ["By their coarse meshes of k-points, the list's energies can be several meV off.", "Spins are opposed in all of the Mo–Mo pairs at 4.19 Å. The spins form alternating (111) layers, 3.2 Å apart. The pairs that F bridges at over 140° are Mo–F–Mo at 4.19 Å (180°), all opposed.", "This is the lowest state found from seven collinear starts. The list's distances and energies, per Mo, are from rougher runs with fewer k-points, on the structure relaxed from parallel spins. With the two compared states relaxed and with the full k-points, this state lies 21 meV per Mo below parallel spins. The list leaves out further states, from 0.0 up."]}}